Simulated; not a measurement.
{"step": "Si2H6* → SiH3SiH2* + H*", "covered_by": "CH2CHCH2*, 2 in the cell, or 1.7 a nm²", "face": "NiSi(111)", "about": "Part of a network of reactions for the thermal atomic layer deposition of NiSi on itself. The slab was cut from the crystal at rev-vdW-DF2's lattice (a = 5.156, b = 3.364, c = 5.600 Å), and is 8.2 Å thick, with its lowest 57% of atoms held and Ni and Si outermost. In rev-vdW-DF2 it had the lowest surface energy, by only 1 to 3%, of 39 endings of 9 low-index faces that aren't polar, each in its smallest cell, at chemical potentials midway between those of the film's equilibria with its two neighbouring solids. In rev-vdW-DF2's tests of this slab with Cl, CO and an adatom, a finer k-mesh than the energies' moved an energy of adsorption by up to 0.01 eV (0.8%), a wider cell (where the site was the same) by 0.009 eV (0.7%), and more held layers by 0.03 eV (2.3%), where the percentages are of those energies' mean size.", "method": "Plane-wave PAW DFT in our DFT code. rev-vdW-DF2 made the structures and vibrations, from starts that learned potentials proposed, and r²SCAN+rVV10, optB88-vdW and RPBE are single points on those structures. optB88-vdW is close kin to rev-vdW-DF2, so their agreement shows little. RPBE has no dispersion, so it binds large fragments too weakly, to the slab and to each other. A star marks what is adsorbed. Energies are electronic, with no zero-point energy unless they say so. PET-MAD ran with D3 dispersion. The slab is Ni42Si48, with its lowest 51 atoms held, in a cell of 1.16 nm² by 27.5 Å, with a dipole correction. Its k-mesh is 2×2 shifted for structures and 3×3 shifted for energies, which are extrapolated from a Gaussian smearing of 0.2 eV. Each energy had a search for lower electronic states. rev-vdW-DF2's also tested for a magnet, and the other methods have spin only where it found one. In a bond or a structure the slab's atoms are marked (s) and the layer's (l), and z is from the slab's highest atom under the layer alone. Atoms count as bonded within 1.22 times the sum of their covalent radii plus 0.1 Å, and hollows of different stacking aren't told apart. Wavenumbers are with the slab held still, so by the reduced mass the stretch of a bond to one of its atoms is too low, by up to about half where that atom is much the lighter. The layer is held still too, so the stretch of a heavy atom's bond to one of its light atoms can be several times too low. The layer's copies are spectators, and whatever the equation names is added to them. Every structure has that same count, which stay whole on the slab but are arranged anew, and its energy is taken against the layer alone, as its own search arranged it, which needn't be the lowest way. What is added can squeeze the spectators into the rest of a small cell, which can cost more than on a wide face at this coverage. Only a metal atom that is added, bare or in a complex, may bond to spectators, and not if one of its ligands is their like. Any other bond to one counts as another species, and so as another step. Whether such a layer would form, or last at a process's temperature, isn't tested here. Each reactant and product is at its lowest found, in a cell of its own with the whole layer. But Si2H6* was sought by landing the free molecule, so a lower form may lie behind a barrier. A path may pass through such a form, and the values still count from the given one.", "the_layer_alone_in_rev-vdW-DF2": {"copies_by_their_bonds": {"C to 1 Si (×3)": 2}}, "search": "The learned potential PET-MAD began 18 scans and 40 guesses with the bonds half made, tried tops in 64 further arrangements of the spectators, and refined the lowest. DFT tried 3 of its lowest paths, and a lower one may exist. Moves between sites, of the spectators too, are taken to be faster than the step.", "known_errors": ["Against 15 barriers of small molecules on Ru, Rh, Ir and NiAl, derived from measurements (three are those of functionals that match molecular beams, one of them RPBE), the mean absolute error was 0.41 eV (46% of the mean size) in rev-vdW-DF2, 0.50 (55%) in r²SCAN+rVV10, 0.35 (39%) in optB88-vdW and 0.16 (18%) in RPBE. On average rev-vdW-DF2 put the 7 from the gas 0.56 eV (77%) too low, the 5 splittings on the surface 0.29 eV (31%) too low and the 3 recombinations 0.28 eV (22%) too high. In rev-vdW-DF2, 29 differences between them of over 0.2 eV (0.87 on average) were 58% off, and 86% had the right sign. So rev-vdW-DF2 missed our pass mark (0.2 eV and 25%, with differences under 50% off and 85% right in sign). RPBE met it. Trends between faces are barely tested. No measured case had a halogen, a precursor or a large ligand, or was on Mo or a silicide.", "That check is of clean faces. Among spectators only two values were checked, water's binding among O on Ru and CO's barrier to burning among O on Rh (with 0.44 of a layer, against the measured 0.5), and the mean absolute error was 0.18 eV (20% of the mean size) in rev-vdW-DF2, 0.33 (37%) in r²SCAN+rVV10, 0.18 (21%) in optB88-vdW and 0.27 (30%) in RPBE. These are too few for a pass.", "A lower arrangement may exist. A fragment that is no step's reactant has seldom had such a start.", "Of 161 random states and tops on covered faces, a search twice as long from another seed found one lower by over 0.1 eV for 29 (18%), by 1.12 eV at most, and only a higher one for 25. It found one for 1 of the 2 that had none.", "In 14 random cases with no spin in the narrower cells, VASP's r²SCAN+rVV10 gave the saddles' heights over their two ends within 0.008 eV of this program's on average (1.0% of their mean size), and 0.04 eV at worst."], "outcome": "The top is a saddle that was converged on DFT's forces, with a negative curvature along its mode. DFT relaxations from its two sides gave the structures before and after it. Those could stop at 0.05 eV/Å, so either may be a shelf and no true minimum.", "top_above_the_reactants_eV": {"covered": {"rev-vdW-DF2": 0.06, "r²SCAN+rVV10": -0.06, "optB88-vdW": 0.24, "RPBE": 0.14, "range": "0.30 eV, 240% of their mean size (0.30 eV without RPBE)"}, "clean": {"rev-vdW-DF2": -0.01, "r²SCAN+rVV10": -0.08, "optB88-vdW": -0.05, "RPBE": -0.1}}, "top_above_the_free_molecule_eV": {"covered": {"rev-vdW-DF2": -0.42, "r²SCAN+rVV10": -0.53, "optB88-vdW": -0.33, "RPBE": 0.4, "range": "0.93 eV, 221% of their mean size (0.20 eV without RPBE)", "signs": "differ, but only by RPBE's"}, "clean": {"rev-vdW-DF2": -0.46, "r²SCAN+rVV10": -0.67, "optB88-vdW": -0.36, "RPBE": 0.28}}, "top_above_the_products_eV": {"covered": {"rev-vdW-DF2": 1.27, "r²SCAN+rVV10": 1.44, "optB88-vdW": 1.34, "RPBE": 1.3, "range": "0.17 eV, 13% of their mean size (0.17 eV without RPBE)"}, "clean": {"rev-vdW-DF2": 1.24, "r²SCAN+rVV10": 1.26, "optB88-vdW": 1.4, "RPBE": 1.31}}, "reaction_energy_eV": {"covered": {"rev-vdW-DF2": -1.21, "r²SCAN+rVV10": -1.5, "optB88-vdW": -1.1, "RPBE": -1.16, "range": "0.40 eV, 32% of their mean size (0.40 eV without RPBE)", "signs": "agree"}, "clean": {"rev-vdW-DF2": -1.25, "r²SCAN+rVV10": -1.34, "optB88-vdW": -1.45, "RPBE": -1.41}}, "rise_of_the_top_from_the_clean_face_eV": {"rev-vdW-DF2": 0.05, "r²SCAN+rVV10": 0.14, "optB88-vdW": 0.02, "RPBE": 0.12, "range": "0.12 eV, of values near zero (0.12 eV without RPBE)", "signs": "too near zero to tell"}, "entrance": "PET-MAD pressed the molecule through the layer onto the slab and lifted it off in several ways, and DFT relaxed only the highest point of the lowest one or two, with the height of its centre held and springs that keep its bonds from stretching far, which can raise it. A point whose layer then moved by over 0.8 Å is passed over, so the easiest way in may be lower. It lay 3.7 Å from the slab, and at -0.23 eV against the free molecule in rev-vdW-DF2. So no clear barrier over the gas was seen, but the potential may hide one further in.", "rates": {"about": "By transition-state theory, at kT/h over the highest in free energy of the top and the two sides, with no tunnelling, diffusion or count of equivalent paths. Where two fragments meet, a constant is per site, and is to be multiplied by both coverages. The adsorbate's atoms vibrate harmonically on a rigid slab, with imaginary modes and those under 50 cm⁻¹ raised to that, which understates the entropy of what is loosely bound. They leave out the layer's own vibrations and the entropy of its arrangements.", "°C": [200, 300, 400], "forward": {"rev-vdW-DF2_zero_point_change_to_the_top_eV": -0.06, "rev-vdW-DF2_prefactor_over_the_top_at_300_°C_per_s": "1.8e+11", "log10_rate_constant_per_s": {"rev-vdW-DF2": [11.3, 11.3, 11.3], "r²SCAN+rVV10": [12.6, 12.3, 12.2], "optB88-vdW": [9.4, 9.7, 9.9], "RPBE": [10.4, 10.6, 10.6], "range": [3.2, 2.6, 2.3], "range_without_RPBE": [3.2, 2.6, 2.3]}}, "backward": {"rev-vdW-DF2_zero_point_change_to_the_top_eV": -0.07, "rev-vdW-DF2_prefactor_over_the_top_at_300_°C_per_s": "4.0e+12", "log10_rate_constant_per_s": {"rev-vdW-DF2": [-0.2, 2.0, 3.6], "r²SCAN+rVV10": [-2.0, 0.6, 2.4], "optB88-vdW": [-1.0, 1.4, 3.1], "RPBE": [-0.6, 1.7, 3.4], "range": [1.8, 1.4, 1.2], "range_without_RPBE": [1.8, 1.4, 1.2]}}, "from_the_gas": {"about": "Of an ideal gas that is trapped at every collision, and then either leaves or takes this step, on 15 sites a nm². It assumes a free way to where the path begins, which may be a ready hole in the layer, so the real chance may be orders of magnitude lower.", "collisions_per_site_and_s_at_10_Pa": [10000.0, 9300.0, 8600.0], "log10_chance_per_collision_if_the_way_in_is_free": {"rev-vdW-DF2": [-0.1, -0.3, -0.6], "r²SCAN+rVV10": [0.0, 0.0, -0.1], "optB88-vdW": [-0.4, -0.8, -1.1], "RPBE": [-7.9, -7.1, -6.5], "range": [7.9, 7.1, 6.4], "range_without_RPBE": [0.4, 0.8, 1.0]}}}, "in_rev-vdW-DF2": {"apart": {"Si2H6*": "no bond to the slab", "H*": "H to 1 Si", "SiH3SiH2*": "Si to 1 Ni and 1 Si; H to 1 Ni"}, "along_the_path": {"before": {"eV_against_the_top_on_the_structures_mesh": -0.06, "parting_Si1–H4_Å": 1.51, "bonded": "Si to 1 Ni and 1 Si; H to 1 Ni"}, "top": {"eV_against_the_top_on_the_structures_mesh": 0.0, "parting_Si1–H4_Å": 1.62, "bonded": "Si to 1 Ni and 1 Si; H to 1 Ni"}, "after": {"eV_against_the_top_on_the_structures_mesh": -0.57, "parting_Si1–H4_Å": 2.99, "bonded": "Si to 1 Ni and 1 Si; H to 1 Ni; H to 1 Si"}}, "at_the_top": {"bonds_to_the_slab_Å": {"Si1–Ni(s)": [2.42], "Si1–Si(s)": [2.54], "H3–Ni(s)": [1.58]}, "own_bonds_Å": {"Si1–H2": 1.51, "Si1–H3": 1.74, "Si1–H4": 1.62, "Si1–Si5": 2.36, "Si5–H6": 1.5, "Si5–H7": 1.5, "Si5–H8": 1.5}, "bader_charge_e": -0.16, "bader_charges_e": {"Si1": 1.44, "H2": -0.62, "H3": -0.4, "H4": -0.54, "Si5": 1.92, "H6": -0.65, "H7": -0.65, "H8": -0.65}, "work_function_eV": {"the_layer_alone": 4.2, "with_it": 4.25}, "wavenumbers_cm-1": "80i 65 74 103 117 219 380 412 460 464 514 592 670 839 888 904 916 988 1308 1526 2032 2128 2142 2150", "to_the_nearest_spectators_Å": ["H3–H(l) 2.27", "H8–H(l) 2.32"], "structure_Å": "Si1 0.00 0.00 1.93; H2 -0.61 -1.12 2.73; H3 1.43 -0.87 1.45; H4 -1.42 0.59 1.41; Si5 1.13 1.39 3.46; H6 1.37 0.69 4.77; H7 0.33 2.62 3.74; H8 2.45 1.82 2.91; Ni(s) 1.03 -0.88 -0.08; Si(s) 0.57 1.38 -0.12; H(l) 2.73 -2.53 2.26; H(l) 4.44 1.44 1.77"}}, "notes": ["Si2H6* is bound differently on the clean face (Si to 2 Ni and 1 Si; H to 1 Ni (×2)), so the two faces' values are of unlike states.", "The clean face's top is no saddle.", "Where a top lies below the reactants or the products, the barrier is only the rise to the higher of those.", "In RPBE the reactant lies above the free molecule at this structure, so barriers and rates from that state mean little there."], "doubts": ["Some of these results are doubtful; see the notes after them."], "notes_on_the_results": {"doubts": ["In rev-vdW-DF2 2 of 6 starts of Si2H6* didn't stay as they were. The lowest of those became SiH3SiH2* + H*, 0.52 eV below the given state, which may be short-lived.", "On PET-MAD 6 of 56 starts of Si2H6* broke up, so it may split where it reaches the slab, as most of those starts put it in a ready hole in the layer. Its state is only the lowest that stayed whole.", "In rev-vdW-DF2 3 of 5 starts of Si2H6* on the clean face didn't stay as they were. The lowest of those became SiH3SiH2* + H*, 0.91 eV below the given state, which may be short-lived."]}, "run_times": ["a search for a fragment's layers with the learned potential PET-MAD (154 atoms): 4,420 s on 16 vCPUs (AMD EPYC).", "anneals by molecular dynamics, and relaxations with a learned potential, and not DFT (106 atoms): 54 s on one shared H100.", "relaxations with a learned potential, and not DFT (106 atoms): 1 s on one shared H100.", "rev-vdW-DF2 relaxation of a slab in our DFT code, 3 runs (106 atoms): 80 to 127 s each on 16 vCPUs (AMD EPYC, Intel Xeon).", "rev-vdW-DF2 single point on a slab in our DFT code, with a search for lower electronic states, 3 runs (106 to 114 atoms): 76 to 432 s each on 16 vCPUs (AMD EPYC, Intel Xeon).", "a search for a fragment's poses with the learned potential PET-MAD (98 atoms): 560 s on 16 vCPUs (AMD EPYC).", "a search for a step's saddles with the learned potential PET-MAD, 2 runs (98 to 114 atoms): 1,017 to 2,162 s each on 16 vCPUs (AMD EPYC).", "a search for a fragment's poses among spectators with the learned potential PET-MAD (114 atoms): 818 s on 16 vCPUs (AMD EPYC).", "rev-vdW-DF2 search for a saddle and its ends in our DFT code, with the learned potential PET-MAD choosing the steps (114 atoms): 3,731 s on 16 vCPUs (Intel Xeon).", "r²SCAN+rVV10 single point on a slab in our DFT code, with a search for lower electronic states, 2 runs (106 to 114 atoms): 193 to 253 s each on 16 vCPUs (AMD EPYC, Intel Xeon).", "optB88-vdW single point on a slab in our DFT code, with a search for lower electronic states, 2 runs (106 to 114 atoms): 52 to 69 s each on 16 vCPUs (AMD EPYC).", "RPBE single point on a slab in our DFT code, with a search for lower electronic states, 2 runs (106 to 114 atoms): 72 to 82 s each on 16 vCPUs (AMD EPYC, Intel Xeon).", "rev-vdW-DF2 force constants of an adsorbate by finite differences in our DFT code, 2 runs (114 atoms): 482 to 816 s each on 16 vCPUs (Intel Xeon)."]}